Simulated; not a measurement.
{"material": "amorphous InGaZnO₄", "defect": "La in place of In", "method": "These results are calculated by density functional theory, in the hybrid HSE06 unless a key names another functional. The film is modelled by 6 periodic cells, with no surface, which were chosen from 8 for a low energy and a wide gap. First the learned potential PET-MAD-S 1.6 quenched them from the melt at about 60 K/ps, with springs to keep hot anions from pairing. r²SCAN then aged each by keeping whichever of over 100 local disturbances lowered it, and r²SCAN+rVV10 relaxed it to zero stress. Plain r²SCAN then relaxed its atoms once more. Each site is a random In atom of a cell. The film only relaxes about the defect, and isn't melted or annealed with it, so an impurity that was there during growth may be bonded otherwise. Our plane-wave PAW DFT code relaxed each charge at fixed volume and spin, first in r²SCAN (500 eV) from distorted starts and from the neighbouring charges' structures, and then in HSE06 (450 eV) from the best of those, at the k-point (¼, ¼, ¼), with Γ too for the band edges. Spin–orbit coupling and zero-point motion are left out. Charged cells have Kumagai and Oba's correction, and vertical levels that of Gake et al., both in our own code, with the film's dielectric constants from perturbation theory in r²SCAN, at Γ in one to three of its cells.", "known_error": "In our tests, mostly on vacancies, H and main-group guests in oxides and nitrides, a site's thermodynamic level in HSE06 moved by 0.05 eV in VASP at the same structures (root mean square), by 0.2 in a cell four times as large, and by 0.2 with 60% more starts, which moved a mean of six sites by 0.1. Most hardly moved, and a few by 1 eV or more. Those starts moved HSE06's vertical levels by 0.4 eV, and formation energies in both HSE06 and r²SCAN by 0.2, apart from two sites in Si₃N₄. Where we compared them, HSE06's gaps of such cells lay from about 1.5 eV under measured ones (SiO₂ and AlN) to about 1 over (Nb₂O₅), so whether a level near an edge is in a real film's gap isn't settled.", "check_against_measurements": "In HSE06, eleven vertical levels in amorphous oxides were 0.9 eV from measured absorption, photoemission and detrapping energies (root mean square), which misses our bar of 0.6, though an absorption also has the attraction that these leave out. The error in a change was 1.2 eV, against 2.1 for predicting none. HSE06's thermodynamic levels in two silicate glasses failed against redox potentials in melts: under 80% of pairs were in order, and changes were worse than predicting none. A melt compensates each charge and these cells don't, and the errors follow the defect's charge, by about 1 eV for each unit.", "definitions": "A level is the Fermi level at which two relaxed charges are equal in energy, whatever barrier lies between them. A vertical level keeps the atoms of its first charge, and has no attraction between electron and hole. Each method's edges are its own highest filled and lowest empty levels of the same cell with nothing added. They can be tail states, and they and the film's own traps can lie on the miscoordinated atoms that a fast quench leaves. U is the level at which a charge gains an electron less that at which it loses one. It is given only at sites where every carrier is on or beside the defect, and the spin on the La changes in both steps with no bond between anions made or broken, so its mean needn't be the difference of the mean levels. A carrier counts as spread if under about half of it lies in a sphere of 15 atoms' volume. So small a cell can't hold a shallow, hydrogen-like state. A state with no unpaired electron is spin-restricted. Each method has its own state of each charge, which is the lowest that it found, except that one with a spread carrier has to be 0.7 eV lower to count, and one with a carrier trapped elsewhere 0.5 eV. Charges that weren't tried can be lower, as the film itself can trap further carriers. A bond is any contact within 0.45 Å of the covalent radii's sum that no third atom bridges at over 80°. Formation energies have the Fermi level at the method's own valence edge, and exchange atoms with double hcp La and tetragonal In. They leave out what the glass itself gained, where undoing the defect shows a gain. If the La held all the change, its formal valence would be the charge plus 3. An atom's spin or share is that in its Voronoi cell.", "charges_tried": ["+1", "0", "−1"], "site": "3 of 6", "place_angstrom": [4.56, 4.21, 3.6], "bonds_of_the_In_that_was_there_in_r2scan": "O at 2.10, O at 2.10, O at 2.12, O at 2.26, O at 2.28, O at 2.33 Å", "the_host_cells_atoms_by_number_of_bonds_in_r2scan": {"Ga": {"4": 9, "5": 6}, "In": {"5": 5, "6": 10}, "O": {"3": 24, "4": 36}, "Zn": {"4": 10, "5": 5}}, "structure_before_relaxing_made_from_the_r2scan_host": {"lattice_angstrom": [[11.193, -0.262, -0.136], [-0.263, 10.803, -0.078], [-0.131, -0.079, 10.673]], "positions_angstrom": {"Ga1": [0.13, 7.38, 0.63], "Ga2": [2.57, 9.74, 6.59], "Ga3": [3.86, 1.04, 4.49], "Ga4": [5.54, 6.13, 0.78], "Ga5": [6.96, 1.76, 7.5], "Ga6": [9.32, 9.32, 11.38], "Ga7": [7.17, 3.53, 2.09], "Ga8": [4.3, 9.15, 3.38], "Ga9": [9.48, 0.46, 6.67], "Ga10": [1.56, 3.1, 3.45], "Ga11": [9.74, 8.74, 3.86], "Ga12": [3.21, 8.13, 0.65], "Ga13": [6.94, 7.1, 3.56], "Ga14": [5.36, 2.3, 10.32], "Ga15": [8.97, 8.47, 6.85], "In16": [2.09, 1.77, 6.79], "In17": [7.76, 2.2, 4.61], "In18": [4.68, 3.79, 7.03], "In19": [1.55, 6.71, 3.29], "In20": [4.29, 6.9, 5.77], "In21": [10.52, 3.91, 1.05], "In22": [0.8, 10.43, 9.0], "In23": [10.08, 5.67, 8.34], "In24": [3.47, 1.12, 1.37], "In25": [7.38, 5.16, 6.05], "In26": [1.71, 4.87, 6.41], "In27": [4.36, 10.01, 8.98], "In28": [6.05, 9.75, 5.97], "In29": [10.47, 2.58, 8.89], "O30": [6.67, 5.79, 10.16], "O31": [5.87, 8.57, 9.52], "O32": [6.16, 5.68, 4.44], "O33": [0.9, 1.2, 2.87], "O34": [2.98, 0.22, 8.07], "O35": [9.38, 7.53, 10.98], "O36": [10.04, 7.03, 6.79], "O37": [8.85, 4.21, 4.88], "O38": [2.71, 8.86, 9.72], "O39": [5.22, -0.16, 4.45], "O40": [5.42, 5.82, 7.2], "O41": [2.51, 4.77, 2.8], "O42": [8.6, 4.72, 1.95], "O43": [3.66, 4.84, 5.39], "O44": [9.15, 9.92, 8.02], "O45": [8.77, 7.16, 3.83], "O46": [5.62, 4.69, 1.85], "O47": [3.22, 7.77, 4.12], "O48": [0.42, 6.83, 9.6], "O49": [-0.2, 3.56, 3.12], "O50": [3.35, 2.34, 3.22], "O51": [8.77, 1.85, 7.92], "O52": [-0.13, 6.12, 1.99], "O53": [9.45, 4.27, 9.84], "O54": [0.45, 5.91, 4.91], "O55": [8.03, 5.49, 7.95], "O56": [7.86, 10.2, 0.2], "O57": [9.86, 1.55, 5.19], "O58": [4.2, 8.91, 6.79], "O59": [9.37, 9.59, 5.44], "O60": [5.9, 2.95, 8.68], "O61": [3.92, 3.08, 0.32], "O62": [7.15, 2.77, 0.35], "O63": [11.04, 4.04, 7.35], "O64": [5.83, 8.32, 4.36], "O65": [7.58, 0.6, 5.98], "O66": [0.3, 1.29, 7.91], "O67": [6.65, 3.17, 6.26], "O68": [9.58, 9.92, 2.47], "O69": [3.78, 6.37, 0.36], "O70": [10.19, 1.86, 0.18], "O71": [6.25, 0.13, 8.1], "O72": [2.97, 10.47, 2.74], "O73": [1.63, 8.0, 1.54], "O74": [8.46, 1.89, 2.61], "O75": [1.28, 3.08, 5.32], "O76": [-0.26, 9.97, 10.75], "O77": [1.03, 9.05, 7.35], "O78": [1.89, 1.07, 10.51], "O79": [2.33, 6.77, 6.89], "O80": [4.07, 2.02, 6.03], "O81": [2.71, 3.54, 7.93], "O82": [0.37, 8.59, 4.12], "O83": [4.63, 8.82, 1.57], "O84": [7.16, 8.22, 7.02], "O85": [6.14, 2.79, 3.45], "O86": [6.78, 7.31, 1.72], "O87": [5.08, 0.62, 0.07], "O88": [1.14, 3.99, 0.0], "O89": [2.34, 0.1, 5.33], "Zn90": [9.83, 5.36, 3.58], "Zn91": [2.28, 2.82, 9.67], "Zn92": [7.39, 9.79, 8.87], "Zn93": [10.49, 3.36, 5.53], "Zn94": [0.44, 1.03, 1.0], "Zn95": [2.74, 4.76, 0.84], "Zn96": [8.29, 6.26, 0.84], "Zn97": [6.44, 6.92, 8.48], "Zn98": [6.34, 9.05, 0.74], "Zn99": [7.48, 4.16, 9.4], "Zn100": [1.2, 10.24, 3.52], "Zn101": [8.39, 1.27, 0.77], "Zn102": [10.22, 1.29, 3.25], "Zn103": [0.48, 7.66, 5.94], "Zn104": [1.86, 7.53, 8.55], "La105": [4.56, 4.21, 3.6]}}, "gap_in_hse06_ev": 2.7, "gap_in_r2scan_ev": 1.5, "levels": [{"charges": "+1/0", "above_valence_edge_in_hse06_ev": 0.65, "below_conduction_edge_in_hse06_ev": 2.05, "above_valence_edge_in_r2scan_ev": 0.04, "notes_on_hse06": ["Here a carrier lies mainly on the film's atoms beyond the defect's first neighbours at charge +1, in a trap that the film has anyway or that the defect made."]}, {"charges": "0/−1", "above_valence_edge_in_hse06_ev": null, "below_conduction_edge_in_hse06_ev": null, "notes_on_hse06": ["Here there is no value, as a carrier is spread over the cell at charge −1."]}], "states_in_hse06": [{"charge": "+1", "unpaired_electrons": 1, "carriers": "some trapped elsewhere in the film", "lowest_of_the_charges_tried_at_fermi_levels": "below 0.65 eV", "formation_energy_in_r2scan_ev": -4.33, "correction_included_in_hse06_ev": 0.26, "bonds_of_the_added_La": "O at 2.29, O at 2.33, O at 2.39, O at 2.42, O at 2.43, O at 2.49, O at 2.77 Å", "atoms_with_most_spin": [{"atom": "O74", "spin": 0.66, "from_the_added_atom_angstrom": 4.7, "bonds": "Zn at 2.02, Zn at 2.04, Ga at 2.24, In at 2.27 Å"}, {"atom": "O85", "spin": 0.23, "from_the_added_atom_angstrom": 2.4, "bonds": "Ga at 1.86, In at 2.06, La at 2.43 Å"}], "other_minima": [{"uncorrected_energy_over_this_in_hse06_ev": 0.47, "unpaired_electrons": 1}], "unpaired_electrons_tried_in_either_method": [1], "starts": {"HSE06": 4, "r²SCAN": 16}, "largest_force_ev_per_angstrom": 0.018, "relaxed_positions_of_atoms_that_moved_over_0.15_angstrom": {"Ga3": [3.77, 0.91, 4.43], "Ga7": [7.21, 3.6, 1.93], "In20": [4.17, 6.97, 5.91], "O32": [6.33, 5.59, 4.4], "O41": [2.39, 4.65, 2.8], "O43": [3.57, 4.97, 5.58], "O49": [-0.29, 3.38, 3.04], "O50": [3.26, 2.15, 3.1], "O74": [8.57, 1.92, 2.52], "O79": [2.18, 6.84, 6.93], "O80": [4.01, 2.2, 5.77], "O85": [6.41, 2.5, 3.2], "Zn101": [8.42, 1.28, 0.6], "Zn102": [10.24, 1.05, 3.32], "La105": [4.6, 4.02, 3.77]}}, {"charge": "0", "unpaired_electrons": 0, "lowest_of_the_charges_tried_at_fermi_levels": "above 0.65 eV", "formation_energy_in_r2scan_ev": -4.3, "bonds_of_the_added_La": "O at 2.30, O at 2.31, O at 2.31, O at 2.43, O at 2.45, O at 2.54, O at 2.89 Å", "unpaired_electrons_tried_in_either_method": [0], "starts": {"HSE06": 1, "r²SCAN": 8}, "largest_force_ev_per_angstrom": 0.019, "relaxed_positions_of_atoms_that_moved_over_0.15_angstrom": {"Ga2": [2.77, 9.88, 6.47], "Ga3": [3.62, 1.0, 4.47], "Ga5": [6.85, 1.79, 7.38], "Ga9": [9.24, 0.41, 6.51], "Ga13": [6.93, 7.31, 3.58], "In18": [4.57, 3.8, 7.14], "In20": [4.11, 6.88, 6.05], "In22": [0.95, 10.48, 8.97], "In26": [1.56, 4.88, 6.46], "In29": [10.34, 2.53, 8.8], "O32": [6.1, 6.04, 4.6], "O34": [3.14, 0.32, 7.99], "O36": [10.11, 7.14, 6.9], "O39": [4.52, -0.49, 5.13], "O43": [3.5, 4.93, 5.64], "O44": [9.0, 9.97, 7.9], "O46": [5.79, 4.72, 1.87], "O47": [3.32, 7.63, 4.17], "O50": [3.21, 2.28, 3.13], "O51": [8.67, 1.86, 7.76], "O58": [4.2, 8.75, 7.05], "O64": [6.07, 8.85, 4.05], "O65": [7.39, 0.62, 5.84], "O66": [0.42, 1.38, 8.07], "O67": [6.5, 3.22, 6.13], "O77": [1.19, 9.18, 7.31], "O79": [2.13, 6.77, 6.97], "O80": [3.95, 2.23, 5.81], "O84": [7.13, 8.09, 6.9], "O85": [6.16, 2.56, 3.25], "O89": [2.07, 0.23, 5.36], "La105": [4.59, 4.17, 3.77]}}, {"charge": "−1", "unpaired_electrons": 1, "carriers": "some spread over the cell", "bonds_of_the_added_La": "O at 2.29, O at 2.31, O at 2.31, O at 2.43, O at 2.45, O at 2.54, O at 2.88 Å", "atoms_with_most_spin": [{"atom": "In24", "spin": 0.03, "from_the_added_atom_angstrom": 4.0, "bonds": "O at 2.08, O at 2.11, O at 2.12, O at 2.15, O at 2.29 Å"}], "unpaired_electrons_tried_in_either_method": [1], "starts": {"HSE06": 2, "r²SCAN": 11}, "largest_force_ev_per_angstrom": 0.007, "relaxed_positions_of_atoms_that_moved_over_0.15_angstrom": {"Ga2": [2.77, 9.88, 6.47], "Ga3": [3.62, 1.0, 4.47], "Ga5": [6.86, 1.79, 7.38], "Ga9": [9.27, 0.42, 6.54], "Ga13": [6.93, 7.31, 3.59], "In18": [4.57, 3.8, 7.15], "In20": [4.11, 6.88, 6.05], "In26": [1.55, 4.88, 6.47], "In29": [10.35, 2.53, 8.81], "O32": [6.09, 6.04, 4.6], "O34": [3.13, 0.32, 7.99], "O36": [10.11, 7.14, 6.91], "O39": [4.53, -0.48, 5.14], "O40": [5.38, 5.77, 7.34], "O43": [3.5, 4.93, 5.65], "O44": [9.0, 9.96, 7.92], "O46": [5.78, 4.72, 1.88], "O47": [3.33, 7.63, 4.17], "O50": [3.2, 2.28, 3.13], "O51": [8.67, 1.85, 7.78], "O58": [4.2, 8.76, 7.05], "O64": [6.08, 8.86, 4.05], "O65": [7.41, 0.61, 5.85], "O67": [6.5, 3.22, 6.14], "O77": [1.19, 9.17, 7.31], "O79": [2.14, 6.77, 6.98], "O80": [3.94, 2.23, 5.81], "O84": [7.13, 8.07, 6.88], "O85": [6.16, 2.56, 3.26], "O89": [2.07, 0.22, 5.35], "Zn104": [1.79, 7.66, 8.59], "La105": [4.58, 4.17, 3.78]}}]}